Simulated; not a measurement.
{"formula": "Sc2O3", "space_group": "C2/m", "property": "point defect", "of": {"defect": "Hf on Sc's site", "site": ["Sc", "4i", 0.1358, 0, 0.4867]}, "method": {"name": "r²SCAN supercell at one k-point, searched from several starting structures in PBEsol, relaxed in VASP, given its energies by single points in our DFT code, corrected for its size, and set against HSE06's band edges", "program": "VASP 6.6.1 for the supercells' structures, with our DFT code for their energies, our DFT code for the band edges and the permittivity, and pydefect 0.10.1 for the correction", "known_error": "Twenty donors' levels were 0.15 eV from measured ones on average, but the seven deeper than 0.1 eV were 0.4 off and the worst 1.4; formation energies were 0.5 eV off for Schottky and Frenkel pairs, nearly all in halides, and a like calculation of neutral oxygen vacancies was 0.8 eV off. All those tests but the oxygen vacancies' had VASP's energies for the supercells, and not our DFT code's. The cells weren't relaxed again in our DFT code, which would usually change the energies only slightly."}, "notes": ["Charges from +1 to −1 were calculated, in a supercell of 75 atoms whose images lie 9.5 Å apart. There, at one mean-value k-point, away from Γ, VASP relaxed twelve defect structures with PBEsol, and then, with r²SCAN, the best at each charge that the defect held. A relaxation stops, often at its first step in the second functional, once it is predicted to gain under 4 meV more in the first or 8 meV in the second, and that gain is counted. One that runs out of steps may have up to 50 meV left. The size correction (after Kumagai and Oba) uses a static permittivity of 22 to 26 by axis. Of three sites it is on the one that is lowest at a charge of +1, by 0.09 and 0.15 eV in PBEsol. Its other charges were started only there, and on another site its levels may differ.", "Spin–orbit coupling is left out, though it is strong in the 5d shell of Hf, so any level or spin that involves that shell is less sure.", "The remaining notes are on the crystal's structure and ground state.", "The gap in r²SCAN is typically 20 to 30% too narrow, by our tests."], "caution": "Some of these results are doubtful; see the notes after them.", "structure": {"cell": {"a": 13.244, "b": 3.192, "c": 7.995, "beta": 100.61}, "sites": [["Sc", "4i", 0.1358, 0, 0.4867], ["Sc", "4i", 0.1917, 0, 0.1365], ["Sc", "4i", 0.4689, 0, 0.184], ["O", "2a", 0, 0, 0], ["O", "4i", 0.033, 0, 0.6586], ["O", "4i", 0.2907, 0, 0.3785], ["O", "4i", 0.3263, 0, 0.0349], ["O", "4i", 0.3741, 0, 0.7206]], "relaxed_in": "r²SCAN", "starting_structure": "a calculated one from the Open Quantum Materials Database"}, "values": {"host_band_gap_eV": 5.23, "stable_charges": [1, 0], "further_charges_may_be_stable": true, "transition_levels": [{"charges": "+1/0", "above_valence_band_eV": null, "below_conduction_band_eV": null}], "formation_energy_with_fermi_level_at_valence_band_top_eV": {"+1": -4.07, "0": null}, "formation_energy_with_fermi_level_in_mid_gap_eV": -1.46, "growth_for_these_energies": {"favours_the_defect": "most", "chemical_potentials_from_elements_at_0_K_eV": {"Hf": -0.04, "Sc": -0.8}, "in_equilibrium_with": ["solid Hf₆O (structure by analogy)", "solid Sc₂HfO₅ (structure by analogy)"]}, "unpaired_electrons": {"+1": 0, "0": 1}}, "ground_state": {"method": "r²SCAN", "program": "our DFT code", "energy_above_hull_meV_per_atom": 66, "magnetic_order": "none"}, "notes_on_the_results": {"notes": ["Aligned by the mean electrostatic potential, HSE06's valence-band top lies 0.66 eV below r²SCAN's, and its conduction-band bottom 0.50 eV above r²SCAN's, whose gap is 4.06 eV with the supercell's settings. Unless it is said below, a deep level stays put while those edges move, so its depth changes by that edge's shift.", "The formation energies and levels are from single points in our DFT code with r²SCAN, at the same k-point, on the structures that VASP relaxed: the perfect cell's and the defect's at a charge of +1, and also as the trapped electron distorts it. The elements' energies are our DFT code's too, as the chemical potentials are. The structures, the spins, the orbitals that decide which states count and the relaxation that follows a capture are VASP's. So are r²SCAN's own gap and band edges above.", "It isn't known whether the defect can turn negative.", "At a charge of +1, it has 7 O at 2.05 to 2.29 Å, where Sc had 7 O at 2.07 to 2.37 Å. At a charge of 0 the defect has the localised electron. 34% of its orbital is on one Sc, with 16% on another Sc and 8% on one Hf nearby. The first Sc's 7 bonds to O, of 2.05 to 2.37 Å, change by between −0.07 and +0.10 Å.", "The following capture's numbers are only for information, and aren't settled, since the energy of one of its two charges isn't. At a charge of 0 the defect can capture a hole from the valence-band top, which frees 4.80 eV. The atoms then move, by 1.1 amu^½ Å in mass-weighted distance, and give 0.65 eV to phonons, so the emission peaks at 4.15 eV. Of that relaxation, 0.33 eV is the correction for the cell's size, mostly for the ions' polarisation beyond it. The motion and its forces are only those within the cell. By the forces that set off that motion, the phonons' mean energy is 68 meV, and so the Huang–Rhys factor is 9.4. That makes the band 0.49 eV wide at half its height in the cold, and 0.53 eV at 300 K. The two states' parabolas cross 6.7 eV up, which is the classical barrier to capture without light. Any error in HSE06's gap passes into these energies.", "Where Hf has a partly filled d or f shell, its levels are less sure, since r²SCAN misplaces such a shell. At a charge of −1 the extra electrons spread widely from each of the search's usual starting structures that settled in PBEsol, whose conduction band lies too low. So four distorted starting structures were relaxed again at a k-point where that band lies 0.12 eV higher. None gave a settled structure with those electrons localised in the gap. A DX centre isn't ruled out.", "At a charge of 0 the electron is loosely trapped. In our tests such ones came out up to 1.1 eV deeper than in HSE06, so that charge's energy and levels aren't settled.", "These numbers aren't settled, and are only for information. With the Fermi level at the valence-band top, the formation energy came out at 0.72 eV at a charge of 0. A localised carrier's energy is from an orbital of the distorted cell without it, and moves with its band edge from r²SCAN to HSE06. Counted from the valence-band top, the runs put the level (+1/0) at 4.80 eV.", "O₂ is taken as no richer than at 1000 K and 1 bar, and all else is at 0 K. With the Fermi level less than 4.07 eV above the valence-band top its energy is below zero, so it would form until it had pushed the Fermi level back.", "Only the nearest neighbours are listed, so longer bonds may be left out. HSE06 often makes so wide a gap too narrow, by a few tenths of an eV or, in the widest, by over 2 eV, so levels may lie further from one edge or both than is given, and one just inside the true gap may be missed. The edges' error also passes into the formation energies of charged states, and of those with a shallow or localised carrier.", "The remaining notes are on the crystal's structure and ground state.", "The crystal lies 66 meV per atom above another structure of this formula, a measured one (COD 4501808) in space group Ia-3."]}, "run_times": {"this_property": ["Our DFT code, r²SCAN single point, 4 runs: from 5 s (15 atoms, 60 k-points) to 30 s (75 atoms, 1 k-point, charged cell) on 4 vCPUs (Intel Xeon), summing to 73 s.", "Our DFT code, HSE06 single point with band energies (15 atoms, 36 k-points, bands at 4 k-points): 59 s on 16 vCPUs (AMD EPYC).", "Our DFT code, r²SCAN single point with band energies (15 atoms, 144 k-points, bands at 4 k-points): 13 s on 4 vCPUs (Intel Xeon 6975P-C).", "Our DFT code, r²SCAN DFPT Γ-point phonons, permittivity and Born charges with their ground state (15 atoms, 60 k-points, further k-points of its own for the field's response): 23 s on 16 vCPUs (AMD EPYC).", "pydefect, finite-size charge corrections, 19 runs: 2 to 3 s each on 4 vCPUs, summing to 39 s.", "Our DFT code, r²SCAN single point with band energies (15 atoms, 144 k-points, bands at 15 k-points): 15 s on 4 vCPUs (Intel Xeon).", "Its runs, timed or not, include those on the perfect crystal, and any on an element, but not those behind its hull of competing phases."]}}